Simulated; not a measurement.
{"formula": "WCoP", "space_group": "Pnma", "property": "dilute substitutional solute", "of": {"solute": "Ir"}, "method": {"name": "r²SCAN supercell, relaxed in a fixed cell and corrected for its strain", "program": "dft", "known_error": "In pure non-magnetic metals, plain r²SCAN missed 22 measured heats of solution by 0.13 eV on average and up to 0.5, 32 changes of volume by 0.6 Å³ and up to 3.8, with transition metals' the worst, and 18 bindings with a vacancy by 0.07 eV and up to 0.2, and all three heats at saturation were 0.3 to 0.7 eV too high; no compound was checked."}, "notes": ["One atom of Ir took the place of one of Co or W or P in a supercell of 72 atoms that repeats every 9.6 Å, and the atoms were relaxed in the fixed cell. Each of three unlike sites was calculated.", "The values leave out spin–orbit coupling.", "The remaining notes are on the crystal's structure and ground state.", "r²SCAN puts the magnetic metals Cr, Fe and Co too low in energy beside many of their compounds, so one that has been made can seem unstable, most of all where that element is among its competing phases."], "values": {"replaces": "Co", "heat_of_solution_from_its_element_eV": 0.25, "chemical_potential_of_the_replaced_atom_for_that_heat_from_its_element_eV": -0.25, "heat_of_solution_at_saturation_eV": 0.98, "change_of_volume_Å3_per_solute_atom": 6.0}, "structure": {"cell": {"a": 5.751, "b": 3.732, "c": 6.679}, "sites": [["W", "4c", 0.0333, 0.25, 0.1682], ["Co", "4c", 0.1396, 0.25, 0.569], ["P", "4c", 0.2681, 0.25, 0.8786]], "relaxed_in": "r²SCAN", "starting_structure": "a calculated one from the Materials Project"}, "ground_state": {"method": "r²SCAN", "program": "dft", "energy_above_hull_meV_per_atom": 7, "magnetic_order": "none"}, "notes_on_the_results": {"notes": ["Its heat of solution on Co is 0.25 eV, counted from fcc Ir (space group Fm-3m). That is for the growth of the host that favours the solute most, with a chemical potential, counted from the element at 0 K, of −0.25 eV for Co, in equilibrium with elemental W, solid Co₂P (structure by analogy) and solid WCoP₂ from OQMD. The heat would be 0.40 eV on W and 1.73 eV on P, in the growth that favours each. At saturation the heat on Co is 0.98 eV, with chemical potentials, counted from the elements at 0 K, of −0.74 eV for Ir and −0.25 eV for Co, in equilibrium with elemental W, solid WCoP₂ from OQMD and solid IrP₂ from the Materials Project. That heat depends on how stable solid WCoP₂ really is, for which only a predicted structure was used. The higher the heat at saturation, the less dissolves.", "With the Ir on Co, relaxing moves the nearest atoms: 4 P by 0.10 Å outwards on average. The Ir ends 0.03 Å off the site, and as nearest neighbours has 4 P at 2.27 to 2.42 Å and 2 Co at 2.66 Å. By the cell's stress and the host's bulk modulus, each atom of Ir would swell the crystal by 6.0 Å³, or 51% of a mean atom's volume. For the fixed cell's strain, 0.03 eV has been taken off its energy there. The Ir has next to no moment.", "On W the Ir would change the volume by +0.3 Å³, has a moment of 0.14 μB, and has 5 P at 2.32 to 2.68 Å and 6 Co at 2.68 to 2.85 Å. On P it would change the volume by +6.6 Å³, has next to no moment, and has 4 Co at 2.35 to 2.45 Å and 5 W at 2.45 to 2.60 Å.", "No site between the atoms was calculated. Each cell was relaxed again after the Ir had been pushed 0.3 Å off its place, so that no symmetry could hold it. That gained no more than 0.02 eV. A lower form may still have been missed. Zero-point motion and the entropy of vibrations are left out."]}, "run_times": {"this_property": ["Choice of a supercell: 2 s on 16 vCPUs (AMD EPYC).", "r²SCAN single point, 9 runs: from 49 s (12 atoms, 1,080 k-points) to 27 min (72 atoms, 180 k-points, spin-polarised) on 16 vCPUs (AMD EPYC), summing to 63 min.", "r²SCAN relaxation in a fixed cell, 11 runs (72 atoms, 18 k-points): from 63 s (4 steps) to 4.3 min (spin-polarised, 4 steps) on 16 vCPUs (AMD EPYC), summing to 25 min.", "Together these used 23 vCPU-hours.", "Its runs, timed or not, include those on the perfect crystal, but not any shared ones behind its elements' energies and its competing phases."]}}